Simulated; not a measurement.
{"formula": "Cu6Au8Ga", "space_group": "R-3", "property": "plasma frequency and Fermi velocity", "method": {"name": "r²SCAN", "program": "The DFT code and BoltzTraP2 26.3.1", "known_error": "In our tests on 28 metals, its plasma frequencies missed the measured ones by 13% in the median and were mostly too high, most of all in the magnets Fe and FeSn, at 1.7 and 2.6 times the measured."}, "notes": ["BoltzTraP2 interpolated the bands from 3386 irreducible k-points. The sums over the Fermi surface are at 300 K, without spin–orbit coupling. The plasma frequency is Drude's, unscreened. All electrons are taken to have one mean free path λ, which isn't calculated. Correlations that make electrons heavier are left out."], "values": {"plasma_frequency_eV": 6.28, "rms_fermi_velocity_1e5_m_per_s": 9.08, "resistivity_times_mean_free_path_1e-16_ohm_m2": 11.9, "lowest_plasma_frequency_eV": 5.63, "highest_plasma_frequency_eV": 6.58, "resistivity_times_mean_free_path_along_best_axis_1e-16_ohm_m2": 10.9, "resistivity_times_mean_free_path_along_worst_axis_1e-16_ohm_m2": 14.5}, "structure": {"cell": {"a": 7.314, "c": 15.728}, "sites": [["Cu", "18f", -0.0002, 0.3205, 0.9497], ["Au", "6c", 0, 0, 0.3345], ["Au", "18f", 0.006, 0.6752, 0.2163], ["Ga", "3a", 0, 0, 0]], "relaxed_in": "r²SCAN", "starting_structure": "a calculated one from the Alexandria database"}, "ground_state": {"method": "r²SCAN", "program": "dft", "energy_above_hull_meV_per_atom": 90, "magnetic_order": "none"}, "notes_on_the_results": {"notes": ["The plasma frequency is 6.58 eV in the ab plane and 5.63 along c, with a root mean square of 6.28. On their own k-mesh, these sums have 0.30 states per eV and atom at the Fermi level.", "The resistivity times λ is 10.9 × 10⁻¹⁶ Ω m² in the ab plane and 14.5 along c, with a harmonic mean of 11.9."]}, "run_times": {"this_property": ["r²SCAN single point with band energies, 16 runs (15 atoms, 162 k-points): from 16 s (bands at 56 k-points) to 92 s (bands at 320 k-points) on 16 vCPUs, summing to 15 min.", "BoltzTraP2, band interpolation and Boltzmann transport, 4 runs (15 atoms, 7 bands): from 7 s (56 irreducible k-points) to 21 s (1,342 irreducible k-points) on 4 vCPUs (AMD EPYC), summing to 56 s.", "BoltzTraP2, band interpolation and Boltzmann transport (15 atoms, 7 bands, 3,386 irreducible k-points): 36 s on 32 vCPUs (AMD EPYC).", "Together these used 4.3 vCPU-hours."]}}